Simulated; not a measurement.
{"formula": "Pt3In2Sn2", "space_group": "C2/m", "property": "Bader charges", "method": {"name": "r²SCAN, with Bader's analysis of the density", "program": "our DFT code", "known_error": "In our tests on over 100 crystals, our DFT code's and VASP's mean charges of an element differed by 0.01 e in the median, and by about 0.3 e at most, in perchlorates, where our DFT code's match a calculation with all the electrons."}, "notes": ["A Bader charge is not an oxidation state: in a salt it's usually smaller, and in an alloy it also counts how the atoms share the space.", "Our own script averages the atoms' charges, and gives any maximum of the density on a bond between two like atoms of a non-metal or metalloid to those atoms.", "Electrons between the atoms, as in an electride, count as an atom's unless the density has a maximum there.", "The values leave out spin–orbit coupling."], "structure": {"cell": {"a": 12.729, "b": 4.233, "c": 5.545, "beta": 103.42}, "sites": [["Pt", "2a", 0, 0, 0], ["Pt", "4i", 0.2046, 0, 0.3301], ["In", "4i", 0.1796, 0, 0.8155], ["Sn", "4i", 0.4333, 0, 0.6821]], "relaxed_in": "r²SCAN", "starting_structure": "a calculated one from the Alexandria database"}, "values": {"mean_charges_e": {"Pt": -0.94, "In": 0.76, "Sn": 0.65}, "mean_basin_volumes_Å3": {"Pt": 22.0, "In": 18.7, "Sn": 20.9}}, "ground_state": {"method": "r²SCAN", "program": "our DFT code", "energy_above_hull_meV_per_atom": 91, "magnetic_order": "none"}, "run_times": {"this_property": ["Our DFT code, r²SCAN single point with Bader charges (7 atoms, 588 k-points): 37 s on 4 vCPUs (AMD EPYC)."]}}